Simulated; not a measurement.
{"formula": "ErPdGe", "space_group": "Imm2", "property": "plasma frequency and Fermi velocity", "method": {"name": "r²SCAN", "program": "Our DFT code and BoltzTraP2 26.3.1", "known_error": "In our tests on 28 metals, its plasma frequencies missed the measured ones by 13% in the median and were mostly too high, most of all in the magnets Fe and FeSn, at 1.7 and 2.6 times the measured."}, "notes": ["BoltzTraP2 interpolated the bands from 1855 irreducible k-points. The sums over the Fermi surface are at 300 K, without spin–orbit coupling. The plasma frequency is Drude's, unscreened. All electrons are taken to have one mean free path λ, which isn't calculated. Correlations that make electrons heavier are left out.", "The remaining notes are on the crystal's structure and ground state.", "Er is calculated as trivalent, with its 4f electrons held in the core, so their moment and levels are left out. Its PAW file is pslibrary's, regenerated with an added f projector that was set by agreement with VASP."], "structure": {"cell": {"a": 4.351, "b": 20.725, "c": 7.548}, "sites": [["Er", "2a", 0, 0, 0], ["Er", "2b", 0, 0.5, 0.0815], ["Er", "4d", 0, 0.1671, 0.0736], ["Er", "4d", 0, 0.3333, 0.9989], ["Pd", "4d", 0, 0.1045, 0.7061], ["Pd", "4d", 0, 0.2673, 0.3653], ["Pd", "4d", 0, 0.4274, 0.7105], ["Ge", "4d", 0, 0.0649, 0.3797], ["Ge", "4d", 0, 0.2363, 0.6943], ["Ge", "4d", 0, 0.407, 0.3781]], "relaxed_in": "r²SCAN", "starting_structure": "a calculated one from the Materials Project"}, "values": {"plasma_frequency_eV": 3.06, "rms_fermi_velocity_1e5_m_per_s": 4.33, "resistivity_times_mean_free_path_1e-16_ohm_m2": 26.5, "lowest_plasma_frequency_eV": 2.13, "highest_plasma_frequency_eV": 3.99, "resistivity_times_mean_free_path_along_best_axis_1e-16_ohm_m2": 14.7, "resistivity_times_mean_free_path_along_worst_axis_1e-16_ohm_m2": 49.8}, "ground_state": {"method": "r²SCAN", "program": "our DFT code", "energy_above_hull_meV_per_atom": 0, "magnetic_order_without_4f_moments": "none"}, "notes_on_the_results": {"notes": ["The plasma frequency is 3.99 eV along a, 2.78 along c and 2.13 along b, with a root mean square of 3.06. On their own k-mesh, these sums have 0.36 states per eV and atom at the Fermi level.", "The resistivity times λ is 14.7 × 10⁻¹⁶ Ω m² along a, 40.2 along c and 49.8 along b, with a harmonic mean of 26.5."]}, "run_times": {"this_property": ["Our DFT code, r²SCAN single point with band energies, 11 runs (18 atoms, 200 k-points): from 16 s (bands at 48 k-points) to 2.6 min (bands at 618 k-points) on 16 vCPUs (AMD EPYC), summing to 18 min.", "BoltzTraP2, band interpolation and Boltzmann transport, 5 runs (18 atoms, 8 bands): from 4 s (48 irreducible k-points) to 24 s (1,855 irreducible k-points) on 4 vCPUs (AMD EPYC), summing to 43 s.", "Together these used 4.8 vCPU-hours."]}}